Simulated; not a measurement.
{"formula": "SrCu", "space_group": "P6_3/mmc", "property": "surface energy and work function", "of": {"face": "(0 0 0 1)", "termination": "Sr, with 2 Cu at 1.99 Å beneath it as cut"}, "method": {"name": "r²SCAN+rVV10 on a slab", "program": "dft", "known_error": "In our r²SCAN tests, work functions were 0.2 eV too low on average and up to 0.7 (37 faces of 16 crystals), and five elements' mean surface energies within 21% of measurement; compounds' are untested."}, "notes": ["The surface stress is rough: in our test on one face of a metal, it went from 0.8 to 1.9 N/m with the mesh and the thickness.", "Layers, chains or molecules can stay where the learned potential left them, with forces under the limit, so the outer atoms' moves are unsure.", "The cut breaks no bond between nearest neighbours.", "The slab is bare and stoichiometric. A learned potential (PET-OMat) chose its cut and starting positions, from which r²SCAN+rVV10 relaxed it. A reconstruction may have been missed, and no other thickness was tried."], "caution": "The crystal's structure or ground state is in some doubt; see the notes after the results.", "values": {"surface_energy_J_per_m2": 0.39, "cleavage_energy_meV_per_A2": 48.1, "work_function_eV": 2.84, "tensile_surface_stress_averaged_over_directions_N_per_m": -0.2, "outer_atoms_move_out_from_slab_middle_A": {"Sr": -0.03}}, "structure": {"cell": {"a": 4.275, "c": 15.474}, "sites": [["Sr", "4f", "1/3", "2/3", 0.6214], ["Cu", "2b", 0, 0, 0.25], ["Cu", "2c", "1/3", "2/3", 0.25]], "relaxed_in": "r²SCAN+rVV10", "starting_structure": "a calculated one from the Materials Project", "slab": {"atoms": 8, "thickness_A": 15.5, "surface_cell": {"a": 4.27, "b": 4.27, "gamma": 120.0}}}, "ground_state": {"method": "r²SCAN+rVV10", "program": "dft", "energy_above_hull_meV_per_atom": 0, "magnetic_order": "none"}, "notes_on_the_results": {"notes": ["The remaining notes are on the crystal's structure and ground state.", "Only estimates put some other structures of this formula higher, so one may still be lower. They rest on stored DFT results in the DFT code's r²SCAN, shifted by a fit to the scale of the DFT code's r²SCAN+rVV10. Only the shift depends on structures that a learned potential relaxed."]}, "run_times": {"this_property": ["The learned potential PET-OMat, first guess at the structure, which DFT may not use (8 atoms): 9 s on 4 vCPUs (AMD EPYC).", "The learned potential PET-OMat, screening and relaxations of candidate slabs (at most 112 atoms, 14 faces): 2.4 min on 16 vCPUs (AMD EPYC).", "r²SCAN+rVV10 relaxation in a fixed cell (8 atoms, 81 k-points, cell with vacuum, 5 steps): 30 s on 4 vCPUs (Intel Xeon).", "r²SCAN+rVV10 single point, 2 runs (8 atoms): 28 s (845 k-points) and 44 s (169 k-points, cell with vacuum) on 4 vCPUs.", "Together these used 46 vCPU-minutes."]}}